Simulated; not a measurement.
{"formula": "SrSnOSe", "space_group": "Pnma", "property": "orbital make-up of the electronic states", "method": {"name": "r²SCAN+rVV10, with Löwdin's projections of the states", "program": "our DFT code", "known_error": "In our tests on 61 crystals, our DFT code and VASP agreed within 0.05 eV on a centre and 1 point on a share nine times in ten, but another choice of orbitals often changes a share by 10 to 60% of itself, and typically moves a centre by 0.1 eV, or by 0.3 for an early metal's d and 0.7 for a metal's p."}, "notes": ["Our DFT code projects the states on free atoms' orbitals, made orthogonal by Löwdin's method, and our own script averages over energy, so counts and shares are approximate.", "A shell's centre is the mean energy of the middle 80% of its filled states, over all its element's atoms, and its marks are the means around their 10% and 90% points. Its count includes its share of the bonds, so a formally empty shell has one too.", "What a shell has below the lowest energy that is counted, as in the 2s bands of N, O and F, is left out, so its count can be short.", "Energies are from the valence-band top, and states are counted down to −12 eV, or −17 for Sn 5s. A shell may have gaps between its marks, so its centre is a mean and needn't be a level. Weight in a distant band can pull a mark far out, and the centre too.", "The shares of the highest filled and the lowest empty state are means over any states that are degenerate with them. Those within 0.3 eV can differ, since a flatter band nearby can outweigh that state.", "The rest of the states lies in shells that aren't named, such as most elements' outer s, or in no orbital, as between the atoms. Most metals' empty p shells aren't projected on, so their neighbours' counts and shares take in part of that weight.", "The empty d shell of Sr is projected on for the shares, and not for the counts.", "The d shell of Sr is wide enough to take in part of the neighbours' states, so its weight in the filled states can be too high.", "These states are calculated without spin–orbit coupling, which would split Se 4p and Sn 5p.", "The remaining notes are on the crystal's structure and ground state.", "The gap in r²SCAN+rVV10 is typically 20 to 30% too narrow, by our tests."], "structure": {"cell": {"a": 7.417, "b": 3.99, "c": 12.97}, "sites": [["Sr", "4c", 0.1883, 0.25, 0.0623], ["Sn", "4c", 0.1815, 0.25, 0.7917], ["O", "4c", 0.4944, 0.25, 0.5951], ["Se", "4c", 0.123, 0.25, 0.3866]], "relaxed_in": "r²SCAN+rVV10", "starting_structure": "a calculated one from the Open Quantum Materials Database"}, "values": {"filled_shells": {"Sn 5s": {"electrons_per_atom": 1.6, "centre_eV": -5.58, "lower_mark_eV": -8.3, "upper_mark_eV": -0.8}, "Sn 5p": {"electrons_per_atom": 1.6, "centre_eV": -2.98, "lower_mark_eV": -4.2, "upper_mark_eV": -0.8}, "O 2p": {"electrons_per_atom": 5.2, "centre_eV": -3.15, "lower_mark_eV": -5.0, "upper_mark_eV": -1.8}, "Se 4p": {"electrons_per_atom": 4.8, "centre_eV": -2.4, "lower_mark_eV": -4.9, "upper_mark_eV": -0.9}}, "shares_within_0.3_eV_of_the_valence_band_top_percent": {"Se 4p": 55, "Sn 5s": 14, "Sn 5p": 13, "O 2p": 10, "Sr 4d": 4, "the rest": 4}, "shares_within_0.3_eV_of_the_conduction_band_bottom_percent": {"Sn 5p": 47, "Sr 4d": 17, "Se 4p": 15, "O 2p": 4, "Sn 5s": 2, "the rest": 15}, "shares_of_the_highest_filled_state_percent": {"Se 4p": 59, "Sn 5s": 17, "O 2p": 9, "Sn 5p": 9, "Sr 4d": 4, "the rest": 2}, "shares_of_the_lowest_empty_state_percent": {"Sn 5p": 61, "Se 4p": 6, "O 2p": 3, "Sr 4d": 3, "Sn 5s": 2, "the rest": 25}}, "ground_state": {"method": "r²SCAN+rVV10", "program": "our DFT code", "energy_above_hull_meV_per_atom": 116, "magnetic_order": "none"}, "run_times": {"this_property": ["Our DFT code, r²SCAN+rVV10 single point with density of states, 2 runs (16 atoms, 84 k-points, 560-point k-mesh for the density of states): 39 to 50 s each on 16 vCPUs (AMD EPYC).", "Of these, the runs added for the analysis of the shells (methods run: r²SCAN+rVV10) used 13 vCPU-minutes.", "Of these, the runs added for the analysis of the band edges (methods run: r²SCAN+rVV10) used 10 vCPU-minutes.", "A calculation may also rest on runs that weren't added for it."]}}